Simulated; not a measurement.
{"formula": "Mg3(BO3)2", "space_group": "Pnnm", "property": "relaxed structure and ground state", "method": {"name": "r²SCAN+rVV10", "program": "dft", "in_general": "The crystal is relaxed with density functional theory in a plane-wave PAW code, using r²SCAN+rVV10, with spin. That is r²SCAN, a meta-GGA functional, with the nonlocal rVV10 term for dispersion forces. DFT starts from a learned potential's guess (PET-MAD or PET-OMat) where that lies near the starting structure, and from the starting structure too where the guess goes far. A few collinear magnetic orders are tried wherever a moment survives, and the relaxation keeps the starting symmetry unless such an order lowers it. All this is at 0 K, for perfectly ordered crystals, without zero-point energy, spin–orbit coupling or a Hubbard U."}, "values": {"volume_Å3_per_atom": 9.2, "density_g_per_cm3": 3.13, "formation_energy_eV_per_atom": -2.927, "cohesive_energy_eV_per_atom": 6.12, "band_gap_eV": 6.2, "least_direct_gap_eV": 6.52, "magnetic_order": "none"}, "structure": {"cell": {"a": 4.491, "b": 5.371, "c": 8.386}, "sites": [["Mg", "2a", 0, 0, 0], ["Mg", "4f", 0, 0.5, 0.1866], ["B", "4g", 0.4536, 0.2559, 0], ["O", "4g", 0.2505, 0.6787, 0], ["O", "8h", 0.2023, 0.7044, 0.3605]], "relaxed_in": "r²SCAN+rVV10", "starting_structure": "a measured one from the Crystallography Open Database", "before_relaxation": {"space_group": "Pnnm", "cell": {"a": 4.497, "b": 5.398, "c": 8.416}, "sites": [["Mg", "2a", 0, 0, 0], ["Mg", "4f", 0, 0.5, 0.1872], ["B", "4g", 0.4547, 0.2546, 0], ["O", "4g", 0.2502, 0.6778, 0], ["O", "8h", 0.2029, 0.7045, 0.3613]]}}, "measured": ["Measured at an unlisted temperature: a = 4.497 Å, b = 5.398 Å and c = 8.416 Å (Zeitschrift für Kristallographie 166, 129, 1984; COD 9011448). The relaxed volume is 1.0% smaller. In the measured cell, the relaxed fractional coordinates put every atom within 0.01 Å of its measured place."], "notes_on_the_results": {"notes": ["Relaxed Mg₃(BO₃)₂: space group Pnnm, 22 atoms in the primitive cell, 9.20 Å³ per atom, 3.13 g/cm³", "Neighbours: Mg1 has 6 O (2 at 2.06 and 4 at 2.09 Å) [MgO₆ octahedron, angles 68 to 112°]. Mg2 has 6 O (2 at 2.04, 2 at 2.11 and 2 at 2.15 Å) [MgO₆ octahedron, angles 82 to 105°]. B has 3 O (1 at 1.37 and 2 at 1.39 Å). O1 has 1 B at 1.37 Å and 3 Mg (1 at 2.06 and 2 at 2.15 Å). O2 has 1 B at 1.39 Å and 3 Mg (1 at 2.04, 1 at 2.09 and 1 at 2.11 Å). The shortest Mg–Mg distance is 3.11 Å.", "Formation energy: −2.927 eV per atom, from hcp Mg (space group P6_3/mmc), α-rhombohedral B (space group R-3m) and O₂ molecules.", "Magnetism: no moments survive from a start with parallel spins.", "Band gap (r²SCAN+rVV10): 6.20 eV, indirect, from a point near k = (0.43, 0, 0) to Γ. The least direct gap is 6.52 eV, at Γ. Here k is in the reciprocal axes of the conventional cell."]}, "run_times": {"this_calculation": ["The learned potential PET-MAD, first guess at the structure, which DFT may not use (22 atoms): 10 s on 4 vCPUs (Intel Xeon).", "r²SCAN+rVV10 single point (22 atoms, 48 k-points, spin-polarised): 17 s on 4 vCPUs (AMD EPYC).", "r²SCAN+rVV10 single point (22 atoms, 180 k-points): 6 s on 16 vCPUs (AMD EPYC).", "r²SCAN+rVV10 relaxation (22 atoms, 48 k-points, 6 steps): 7 s on 16 vCPUs (Intel Xeon).", "r²SCAN+rVV10 single point with band energies (22 atoms, 48 k-points, bands at 86 k-points): 14 s on 16 vCPUs (Intel Xeon).", "r²SCAN+rVV10 single point with band energies (22 atoms, 48 k-points, bands at 16 k-points): 7 s on 4 vCPUs (AMD EPYC).", "Together these used 9.5 vCPU-minutes."]}}